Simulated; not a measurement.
{"formula": "KNiCl3", "space_group": "P6_3cm", "property": "lattice thermal conductivity", "of": {"temperature_K": 600}, "method": {"name": "the phonons' Boltzmann equation with three-phonon, four-phonon and isotope scattering but none by spins, and wave-like tunnelling between branches, on forces from r²SCAN+U", "program": "The DFT code, phono3py 4.13 and FourPhonon 1.3, with our own scripts for the force constants", "known_error": "In our tests near 300 K, some in PBEsol, crystals that were too anharmonic for this method or had imaginary modes came out at 0.3 to 4 times the measured value."}, "notes": ["An element's sites are numbered in the order in which the structure lists them.", "Wavevectors q are in the reciprocal axes of the conventional cell.", "The remaining notes are on the crystal's structure and ground state.", "In our tests on five chlorides and bromides, the gap in r²SCAN with a U was up to 1.5 eV too narrow.", "r²SCAN+U can choose the wrong magnetic order, or give one to a crystal that really has none."], "caution": "Some of these results are doubtful; see the notes after them.", "values": {"conductivity_W_per_m_K": null}, "structure": {"cell": {"a": 11.813, "c": 5.988}, "sites": [["K", "6c", 0.3355, 0, 0], ["Ni", "2a", 0, 0, 0.1587], ["Ni", "4b", "1/3", "2/3", 0.3157], ["Cl", "6c", 0.1604, 0, 0.4058], ["Cl", "12d", 0.1737, 0.5056, 0.5677]], "relaxed_in": "r²SCAN+U (U = 2.4 eV on Ni)", "starting_structure": "a measured one from the Crystallography Open Database"}, "ground_state": {"method": "r²SCAN+U", "program": "dft", "energy_above_hull_meV_per_atom": 0, "magnetic_order": "antiferromagnetic"}, "notes_on_the_results": {"notes": ["The conductivity isn't settled, since in displacements as large as thermal motion's at 600 K the cubic forces are 35.1% of the harmonic ones, and we trust force constants of the lattice at rest only up to 30%. The fitted force constants give no imaginary phonon.", "Its phonons' widths are on average 32.0% of their frequencies, counting none as over 100%, where we trust this perturbation theory only up to 8%. Without four-phonon scattering, whose calculated rates are unsure once they are so high, the mean width would be 16.1%. The solution itself came to 0.44 W/(m K), as a mean over directions. That and the figures below may be far off, and count as no values. In our tests, crystals that were too anharmonic mostly came out at 0.4 to 0.9 times their measured conductivities, but CuI at 4 times. The force constants were fitted to the forces in 48 randomly displaced supercells, with Born charges found by perturbation theory with PBEsol+U, on the crystal as relaxed in that, with a U of 6.2 eV on Ni.", "By direction, the solution came to 0.25 W/(m K) in the plane of a and b, and 0.82 along c.", "The forces are those of the antiferromagnetic state that was calculated, at 0 K. Its spins then have less symmetry than the crystal, so the fit averages the force constants over their domains, and misses the harmonic forces by 0.4%. Heat that the spins carry is left out, and so is their scattering of phonons. That scattering would lower the lattice's part, above all where the spins are disordered. In our test at 300 K, MnF₂, MnO and MnTe, and NiO and Fe₂O₃ with a U, came out at 0.7 to 1.4 times their measured conductivities, but Cr₂O₃ at 3.4 times.", "The heat capacity is 1.69 MJ/(m³ K). In displacements as large as classical thermal motion's, the cubic forces are 35% of the harmonic ones. The strongest bonds set that figure, which says little of a loosely held atom. Over all the modes, most of which carry little heat, the phonons' widths are on average 32.0% of their frequencies, and would be 16.1% without four-phonon scattering. Four-phonon collisions make 37% of the scattering of those that carry the heat.", "Half of the heat is carried by phonons below 112 cm⁻¹, and nine tenths below 222, in a spectrum that reaches 289. Half is carried by free paths of over 0.92 nm, in modes that hold 2.9% of the heat capacity. Half is carried by phonons that are faster than 2.1 km/s, and half by those that live longer than 0.37 ps. These medians follow whichever modes still carry the heat, so more scattering can raise them. Those figures are of the mean over directions. In the worst one, half of the heat is carried by modes that hold 0.20% of the heat capacity, and the carriers' velocities have a median component that way of 1.2 km/s, and their lifetimes a median of 0.88 ps. In the best, those are 3.0%, 2.2 km/s and 0.32 ps.", "By frequency, in steps of 25 cm⁻¹ from zero, the shares of the heat are 11, 25, 8, 3, 13, 10, 8, 5, 9 and 5%, with 3% above 250. By branch, counted from the lowest at each wavevector, the first 6 carry 6, 9, 2, 12, 5 and 1%, and the other 84 together 66%.", "These are the 8 modes with the largest shares of the heat on this mesh of 225 wavevectors, each with its number of equivalent wavevectors, its frequency, speed and lifetime, and their joint share: branch 4 at q = (0, 0, 1/9), ×2, 27 cm⁻¹, 4.2 km/s, 5.8 ps, 4.8%; branch 4 at q = (1/5, 0, 1/9), ×12, 30 cm⁻¹, 3.5 km/s, 1.5 ps, 4.4%; branch 5 at q = (1/5, 0, 0), ×6, 22 cm⁻¹, 3.3 km/s, 2.0 ps, 2.9%; branch 2 at q = (1/5, 0, 0), ×6, 13 cm⁻¹, 1.9 km/s, 4.4 ps, 2.2%; branch 2 at q = (1/5, 1/5, 1/9), ×12, 28 cm⁻¹, 2.7 km/s, 1.3 ps, 1.8%; branch 5 at q = (1/5, 0, 1/9), ×12, 35 cm⁻¹, 4.1 km/s, 0.56 ps, 1.6%; branch 1 at q = (1/5, 0, 1/9), ×12, 15 cm⁻¹, 1.7 km/s, 2.1 ps, 1.5%; branch 2 at q = (2/5, 0, 1/9), ×12, 29 cm⁻¹, 2.8 km/s, 1.0 ps, 1.4%. The modes nearest Γ also stand for the longer waves that the mesh misses, so their shares, and those of the lowest frequencies, depend on the mesh. The four-phonon rates are sampled at random, so the lifetime and share of a mode that is scattered mostly that way can be far off.", "It would be 35% higher without four-phonon scattering, 2% higher with one isotope of each element, and the same by relaxation times. Tunnelling between modes gives 54% of it, or 0.24 W/(m K), which is left out of the shares of the heat above. Our own correction for the longest sound waves, which phono3py's mesh samples poorly, gives 4% of the conductivity. In grains of 100 nm, whose walls scatter every phonon, it is 0.44 W/(m K), or 100% as much. That includes 0.24 W/(m K) of tunnelling, which was calculated again with the walls' scattering added to the modes' widths. Of the heat in those grains, tunnelling aside, half is carried below 118 cm⁻¹ and nine tenths below 223, and the lowest three branches carry 17%. With tunnelling, the conductivity within such a grain is 0.25 W/(m K) along a, 0.25 along b and 0.81 along c. Tunnelling isn't calculated again for the mean values without four-phonon scattering and with one isotope of each element, but is held at 0.24 W/(m K).", "By the fitted force constants, the lowest optical mode at Γ is 8 cm⁻¹, moving the atoms mostly perpendicular to c, with 100% of its kinetic energy on Cl (53% on Cl2 and 46% on Cl1); and the lowest mode of the waves that double the cell, at M, is 16 cm⁻¹, moving the atoms mostly along c, with 59% of its kinetic energy on Cl (52% on Cl2) and 32% on Ni (28% on Ni2). Under 40 cm⁻¹ the fit can be off by tens of cm⁻¹, and can hide a weak instability. A mode can be low because its atoms are heavy, so these shares needn't show which atom is held most loosely.", "At 600 K its phonons are strongly damped. Heat then also shifts their frequencies, which is left out, and can change the value by a third or more.", "In its harmonic spectrum, by frozen waves, a mode at Γ or on the zone's boundary is too soft, beside the calculation's noise, to be sure of its frequency or that it's real.", "The remaining notes are on the crystal's structure and ground state.", "In rougher runs, whose k-points may differ, another magnetic order lies only 2.3 meV per Ni above the one that is given, and has a gap in r²SCAN+U that is about 0.3 eV narrower."]}, "run_times": {"this_property": ["Drawing of randomly displaced supercells: 2 s on 4 vCPUs (AMD EPYC).", "r²SCAN+U single point, 52 runs (spin-polarised): from 16 s (90 atoms, 1 k-point) to 73 s (150 atoms, 2 k-points) on 16 vCPUs (AMD EPYC), summing to 32 min.", "PBEsol+U single point (30 atoms, 16 k-points, spin-polarised): 23 s on 4 vCPUs (AMD EPYC).", "PBEsol+U single point (30 atoms, 112 k-points, spin-polarised): 47 s on 16 vCPUs (AMD EPYC).", "PBEsol+U relaxation (30 atoms, 16 k-points, spin-polarised, 5 steps): 19 s on 16 vCPUs (AMD EPYC).", "PBEsol+U single point with band energies, 2 runs (30 atoms, 112 k-points, spin-polarised): 63 s (bands at 35 k-points) and 85 s (bands at 51 k-points) on 16 vCPUs (AMD EPYC).", "PBEsol+U DFPT permittivity and Born charges with their ground state (30 atoms, 16 k-points, further k-points of its own for the field's response, spin-polarised): 62 s on 16 vCPUs (AMD EPYC).", "phono3py and FourPhonon, phonon Boltzmann transport with three-phonon scattering and randomly sampled four-phonon processes, after a fit of force constants to given forces (30 atoms, 225 three-phonon q-points): 6.3 min on 16 vCPUs (AMD EPYC).", "Together these used 11 vCPU-hours."]}}